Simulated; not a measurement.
{"formula": "TiCo3B2", "space_group": "P6/mmm", "property": "electric field gradients and quadrupole couplings", "method": {"name": "r²SCAN", "program": "dft", "known_error": "In our tests on 74 crystals, none a known magnet or with a U, 83 quadrupole couplings lay typically 10% from the measured ones, but small ones can be far off, and in four salts with nearly degenerate d orbitals Fe's Mössbauer splittings were mostly 1.6 to 3 times too large."}, "notes": ["The gradients are for atoms at rest. Vzz is the tensor's principal value of largest size. A coupling is the size of eQVzz/h, for the isotope's tabulated quadrupole moment Q (Stone, IAEA, INDC(NDS)-0833, 2021).", "The remaining notes are on the crystal's structure and ground state.", "r²SCAN puts the magnetic metals Cr, Fe and Co too low in energy beside many of their compounds, so one that has been made can seem unstable, most of all where that element is among its competing phases.", "r²SCAN can give a metal moments that are too large, or that the real one lacks, and can choose the wrong order."], "caution": "Some of these results are doubtful; see the notes after them.", "values": {"sites": {"Ti": {"Vzz_1e21_V_per_m2": -2.27, "asymmetry": 0.0, "isotope": "49Ti", "quadrupole_coupling_size_MHz": 13.6, "highest_NQR_line_MHz": 2.91}, "Co": {"Vzz_1e21_V_per_m2": 3.66, "asymmetry": 0.04, "isotope": "59Co", "quadrupole_coupling_size_MHz": 37.2, "highest_NQR_line_MHz": 7.97}, "B": {"Vzz_1e21_V_per_m2": -0.61, "asymmetry": 0.0, "Vzz_axis": "along c", "isotope": "11B", "quadrupole_coupling_size_MHz": 0.6, "highest_NQR_line_MHz": 0.3}}}, "structure": {"cell": {"a": 4.797, "c": 2.892}, "sites": [["Ti", "1a", 0, 0, 0], ["Co", "3g", 0.5, 0, 0.5], ["B", "2c", "1/3", "2/3", 0]], "relaxed_in": "r²SCAN", "starting_structure": "a calculated one from the Alexandria database"}, "ground_state": {"method": "r²SCAN", "program": "dft", "energy_above_hull_meV_per_atom": 189, "magnetic_order": "antiferromagnetic", "kind_of_order_is_decided_in_this_method": false}, "notes_on_the_results": {"notes": ["By Löwdin's projections, B's p orbital along the axis of Vzz holds 0.96 electrons, and the two across it 0.92 each on average. These counts move charge from anions to cations, so they compare only between sites with like neighbours, and to about 0.03 electron. In our tests an imbalance of under 0.2 electron followed the gradient poorly.", "At Ti and Co, a coarser mesh of k-points may change the gradient by up to a quarter, or by 0.04 × 10²¹ V/m² where it is small.", "The gradients are those of the magnetic state, whose order, uneven filling of the orbitals or slight distortion can give a site a gradient or an asymmetry that the structure's symmetry forbids. Where it makes a site's atoms differ, the largest is given. Vzz runs from +1.67 to +3.66 at Co. An NQR line leaves out the hyperfine field of that order, which would split it.", "The remaining notes are on the crystal's structure and ground state.", "Another structure of this formula, one built by analogy in space group R-3m, lies 65 meV per atom below the crystal.", "The magnetic order is undecided, since the lowest states are too close to rank with confidence.", "In its magnetic order, a distortion shifts atoms by up to 0.01 Å, which is averaged out in the structure that is given."]}, "run_times": {"this_property": ["r²SCAN single point with electric field gradients, 2 runs (12 atoms, spin-polarised): 24 s (800 k-points) and 39 s (1,600 k-points) on 16 vCPUs (AMD EPYC).", "r²SCAN single point (12 atoms, 918 k-points, spin-polarised): 42 s on 16 vCPUs (AMD EPYC).", "Together these used 28 vCPU-minutes."]}}